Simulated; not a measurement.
{"formula": "Mg2Mo3O8", "space_group": "P6_3mc", "property": "surface energy and band edges", "of": {"face": "(1 0 -1 0)", "termination": "half a plane of O, with O at 0.13 Å beneath it as cut"}, "method": {"name": "r²SCAN+U (U = 2.7 eV on Mo) on a slab, with HSE06 for the band edges that are marked so", "program": "dft", "known_error": "In our tests on ten faces, ionisation energies were on average 0.4 eV off in HSE06 and 0.8 in r²SCAN, and up to 1.1 and 1.7 too low (MgO), and seven faces' affinities 0.3 and 0.4 eV off on average, and up to 0.9 and 1.2; the surface energy is untested. No slab in those tests had a U."}, "notes": ["The band edges are the crystal's own, and leave out the face's states in the gap.", "The cut leaves half of one plane on each side, and a face that ends in a whole plane can have very different values.", "The cut breaks 10.5 Mo–O (1.95 to 2.03 Å), 7.0 Mo–Mo (2.52 Å) and 3.5 Mg–O (1.96 Å) bonds per nm², for the two new faces together.", "With a U, the d or f electrons at a face may have several states, and no other was sought.", "The slab is bare and stoichiometric. A learned potential (PET-OMat) chose its cut and starting positions, from which r²SCAN+U relaxed it, with its middle held. A reconstruction may have been missed.", "The remaining notes are on the crystal's structure and ground state.", "In our tests on oxides, the gap in r²SCAN with a U missed measured ones by 0.5 eV on average, and was about as often too wide as too narrow.", "A U works against bonds between atoms of Mo or W, and favours moments in their place: in our tests with r²SCAN, it removed the pairs of MoO₂'s measured structure, and took the real La₂Mo₂O₇ from 9 to 67 meV per atom above the hull. This crystal has such bonds, so its energy above the hull is probably too high."], "structure": {"cell": {"a": 5.764, "c": 9.909}, "sites": [["Mg", "2b", "1/3", "2/3", 0], ["Mg", "2b", "1/3", "2/3", 0.4347], ["Mo", "6c", 0.1456, 0.8544, 0.6964], ["O", "2a", 0, 0, 0.0532], ["O", "2b", "1/3", "2/3", 0.8021], ["O", "6c", 0.1678, 0.8322, 0.3129], ["O", "6c", 0.4873, 0.5127, 0.5801]], "relaxed_in": "r²SCAN+U (U = 2.7 eV on Mo)", "starting_structure": "a measured one from the Crystallography Open Database", "slab": {"atoms": 130, "thickness_A": 25.0, "surface_cell": {"a": 5.76, "b": 9.91, "gamma": 90.0}}}, "values": {"surface_energy_J_per_m2": 2.16, "ionisation_energy_eV": 6.77, "electron_affinity_eV": 4.27, "ionisation_energy_hse06_eV": 7.13, "electron_affinity_hse06_eV": 4.15, "gap_at_face_eV": 0.5, "filled_surface_states_above_valence_top_eV": 1.58, "empty_surface_states_below_conduction_bottom_eV": 0.42, "tensile_surface_stress_averaged_over_directions_N_per_m": 1.0, "outer_atoms_move_out_from_slab_middle_A": {"O": 0.36}}, "ground_state": {"method": "r²SCAN+U", "program": "dft", "energy_above_hull_meV_per_atom": 68, "magnetic_order": "none"}, "notes_on_the_results": {"notes": ["Another cut of this face gives 1.93 J/m²."]}, "run_times": {"this_property": ["The learned potential PET-OMat, first guess at the structure, which DFT may not use (26 atoms): 12 s on 4 vCPUs (AMD EPYC).", "The learned potential PET-OMat, screening and relaxations of candidate slabs, 6 runs: from 12 s (at most 128 atoms) to 6.1 min (at most 200 atoms, 7 faces) on 16 vCPUs, summing to 16 min.", "r²SCAN+U single point, 12 runs: from 12 s (26 atoms, 72 k-points) to 15 min (78 atoms, 100 k-points, cell with vacuum) on 16 vCPUs, summing to 51 min.", "r²SCAN+U single point, 3 runs (26 atoms): from 15 s (48 k-points) to 51 s (105 k-points) on 4 vCPUs (AMD EPYC), summing to 1.7 min.", "r²SCAN+U single point, 7 runs (cell with vacuum): from 38 min (182 atoms, 8 k-points) to 3.0 h (182 atoms, 30 k-points) on 32 vCPUs, summing to 13 h.", "r²SCAN+U single point, with its SCF unconverged, 6 runs (cell with vacuum): from 18 min (156 atoms, 8 k-points) to 80 min (156 atoms, 40 k-points) on 32 vCPUs, summing to 4.4 h.", "r²SCAN+U single point, out of memory, 2 runs (156 atoms, 40 k-points, cell with vacuum): 28 to 62 s each on 32 vCPUs.", "r²SCAN+U relaxation in a fixed cell, 4 runs (cell with vacuum): from 6.8 min (78 atoms, 6 k-points, 10 steps) to 37 min (130 atoms, 12 k-points, 7 steps) on 16 vCPUs (AMD EPYC), summing to 86 min.", "r²SCAN+U single point with band energies, 2 runs (130 atoms, 15 k-points, bands at 18 k-points, cell with vacuum): 6.3 to 10 min each on 32 vCPUs (AMD EPYC).", "r²SCAN+U single point with band energies (26 atoms, 48 k-points, bands at 1 k-point): 18 s on 4 vCPUs (AMD EPYC).", "HSE06 single point with band energies (26 atoms, 48 k-points, bands at 1 k-point): 38 s on 16 vCPUs (AMD EPYC).", "HSE06 single point, 2 runs (78 atoms, 6 k-points, cell with vacuum): 21 to 26 min each on 16 vCPUs (AMD EPYC).", "Together these used 625 vCPU-hours.", "These runs were for 7 cuts of its faces together."]}}